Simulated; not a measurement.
{"formula": "ZrGeO4", "space_group": "I4_1/a", "property": "Seebeck coefficient against doping and temperature", "of": {"carriers": "holes"}, "method": {"name": "Boltzmann equation at a constant relaxation time, on r²SCAN's bands with spin–orbit coupling", "program": "The DFT code and BoltzTraP2 26.3.1", "known_error": "In our only tests with gaps over 1 eV in r²SCAN, on three oxides and TiCoSb, whose gaps reach 2.2 eV, it fell short of all 14 measured coefficients, typically by a third."}, "notes": ["BoltzTraP2 interpolated the bands from 389 k-points that symmetry leaves distinct, and misses further points near the edges by about 1 meV.", "Each mass is that of one parabolic band with as many holes and the same conductivity or Seebeck coefficient.", "The values without an axis are for grains of all orientations side by side.", "While one sign of carrier conducts, the coefficient depends on how the relaxation time changes with energy, and not on its length. The second set of values has scattering in proportion to the density of states, which in doped crystals missed measurements by more, nearly always falling short, and sometimes had the wrong sign.", "Doping only moves the Fermi level in the static crystal's bands, which is crude at 10²¹ per cm³. Phonon drag and polarons are left out, and whether the crystal can be so doped or so heated isn't calculated.", "The remaining notes are on the crystal's structure and ground state.", "The gap in r²SCAN is typically 20 to 30% too narrow, by our tests."], "caution": "Some of these results are doubtful; see the notes after them.", "structure": {"origin_choice": 2, "cell": {"a": 4.873, "c": 10.594}, "sites": [["Zr", "4a", 0, 0.25, 0.125], ["Ge", "4b", 0, 0.25, 0.625], ["O", "16f", 0.1721, 0.0165, 0.2934]], "relaxed_in": "r²SCAN", "starting_structure": "a measured one from the Crystallography Open Database"}, "values": {"net_doping_per_cm3": [1e+18, 1e+19, 1e+20, 1e+21], "seebeck_coefficient_microvolt_per_K": {"300 K": [766, 568, 370, 182], "600 K": [844, 646, 447, 252], "900 K": [882, 683, 485, 288]}, "seebeck_coefficient_with_scattering_by_density_of_states_microvolt_per_K": {"300 K": [698, 500, 306, 134], "600 K": [801, 602, 405, 214], "900 K": [856, 658, 460, 265]}, "seebeck_coefficient_by_axis_microvolt_per_K": {"a": {"300 K": [764, 566, 369, 180], "600 K": [838, 639, 441, 245], "900 K": [872, 674, 475, 278]}, "c": {"300 K": [796, 598, 403, 232], "600 K": [924, 726, 528, 332], "900 K": [960, 762, 564, 365]}}, "conductivity_over_relaxation_time_1e18_per_ohm_m_s": {"300 K": [0.0083, 0.083, 0.82, 7.7], "600 K": [0.0065, 0.065, 0.64, 6.2], "900 K": [0.0054, 0.054, 0.54, 5.2]}, "conductivity_over_relaxation_time_by_axis_1e18_per_ohm_m_s": {"a": {"300 K": [0.012, 0.12, 1.2, 11], "600 K": [0.009, 0.09, 0.9, 8.6], "900 K": [0.0072, 0.072, 0.72, 6.9]}, "c": {"300 K": [0.0011, 0.011, 0.11, 1.1], "600 K": [0.0014, 0.014, 0.14, 1.5], "900 K": [0.0017, 0.017, 0.17, 1.8]}}, "fermi_level_below_the_valence_band_top_eV": {"300 K": [-0.16, -0.1, -0.04, 0.03], "600 K": [-0.39, -0.27, -0.15, -0.02], "900 K": [-0.64, -0.46, -0.28, -0.09]}, "conductivity_mass_in_electron_masses": {"300 K": [3.4, 3.4, 3.4, 3.7], "600 K": [4.4, 4.4, 4.4, 4.5], "900 K": [5.2, 5.2, 5.3, 5.4]}, "seebeck_mass_in_electron_masses": {"300 K": [8.2, 8.2, 8.3, 8.2], "600 K": [7.5, 7.5, 7.5, 7.4], "900 K": [6.7, 6.7, 6.7, 6.6]}, "highest_power_factor_over_relaxation_time_1e10_W_per_m_K2_s": {"300 K": 26, "600 K": 39, "900 K": 43}, "doping_at_that_power_factor_per_cm3": {"300 K": 1e+21, "600 K": 1e+21, "900 K": 1e+21}, "seebeck_coefficient_at_that_power_factor_microvolt_per_K": {"300 K": 182, "600 K": 252, "900 K": 288}, "gap_of_these_bands_eV": 4.59}, "ground_state": {"method": "r²SCAN", "program": "dft", "energy_above_hull_meV_per_atom": 0, "magnetic_order": "none"}, "notes_on_the_results": {"notes": ["The bands have a gap of 4.59 eV, against a gap of 4.60 eV without spin–orbit coupling.", "Within 0.3 eV of their top, the valence bands have maxima at Γ (one valley, shared by 2 bands), at Γ (one valley, 0.11 eV lower) and at a point near k = (0.46, 0.05, 0.01) (4 valleys, 0.19 eV lower). Here k is in the reciprocal axes of the conventional cell. Valleys with a barrier of under 15 meV between them count as one.", "The highest power factor is sought among the dopings of 10¹⁷ to 10²¹ per cm³ that give the coefficient the carriers' own sign, and leave the Fermi level within 0.5 eV of the gap. At 300, 600 and 900 K it is still rising at one of those limits."]}, "run_times": {"this_property": ["r²SCAN+SOC single point with band energies, 3 runs (12 atoms, 75 k-points): from 28 s (bands at 49 k-points) to 54 s (bands at 154 k-points) on 16 vCPUs, summing to 2.2 min.", "BoltzTraP2, band interpolation and Boltzmann transport (12 atoms, 11 bands, 389 irreducible k-points): 12 s on 4 vCPUs (AMD EPYC).", "BoltzTraP2, band interpolation and search for valleys (12 atoms, 11 bands, 389 irreducible k-points): 5 s on 4 vCPUs (AMD EPYC).", "Together these used 37 vCPU-minutes."]}}